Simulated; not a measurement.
{"material": "Lu on Ga₂AsSb(110)", "family": "semiconductors under one contact", "design": {"semiconductor": "Ga2AsSb", "face": "(110)", "contact": "Lu"}, "name": "Lu on Ga₂AsSb(110)", "semiconductor": "Ga2AsSb", "semiconductor_face": "(110)", "contact": "Lu", "contact_structure": "hcp", "contact_space_group": "P6_3/mmc", "spin": "none, so any magnetic order is left out", "terminating_element": null, "segregated_element": null, "method": "Periodic cells of alternating semiconductor and contact, each with two interfaces and its own orientation of the contact, which takes the strain. The learned potential PET-MAD chose each cell's endings and arrangement. Our DFT code then relaxed all but the semiconductor's middle in r²SCAN (PAW, 480 eV). A barrier joins r²SCAN's Fermi level to the bulk's HSE06 band edges through the electrostatic potential in that middle, with spin–orbit coupling in the valence edge. It and the interface energy are means of the cell's two interfaces. The interface energy is against the bulk semiconductor and the strained contact, whose strain energy is the learned potential's, at the chemical potentials given, which are in the middle of any range that is left free, and against the pure element for any added atoms. That with no reservoir has each cell at the potentials that favour it least, of those that the two crystals allow with the difference between the two mixed elements held as given. A relaxation has settled once its forces are under 0.12 eV/Å and the next step promises under 0.03 eV, or once they are under 0.35 eV/Å and two steps have gained under 0.03 eV.", "check_against_measurements": {"summary": "The calculated electron barriers were compared with 84 published values, for cleanly laid metals and a few silicides on 16 semiconductors, and their difference between two semiconductors under one contact was 0.42 eV off (root mean square), or 0.38 eV without two partly finished cases. Diamond, SiC, GaN and ZnO were then set aside, as their barriers had been 0.6 to 1.2 eV off in separate checks of changing the contact, and on the other eleven it was 0.30 eV off, against 0.58 eV for predicting none, with barriers that were 0.16 eV too low on average, and nearly 0.4 eV on ZnS, ZnTe and CdTe. The difference between two contacts on one III–V crystal was worse than predicting none, and so was that between two nitrides or other such compounds on Si or Ge. On Ge, counting a later comparison, six of the seven contacts that were calculated under 0.35 eV measure 0.49 to 0.60. The ordered alloys, InAs, GaSb, AlSb, AlP, BP, BAs, BeTe, CdSe, the polar faces of CdS, compound contacts on any of these but Si and Ge, hole barriers, interface energies and the effect of changing the face are unchecked.", "properties": {"electron barrier": {"bar": "missed, with an error in a change of 0.42 eV, against a bar of 0.40 and 1.50 for predicting no change, once two partly finished cases are counted", "least_change_taken_as_resolved": "0.45 eV"}}, "failed": {"a barrier's change between two contacts on one III–V crystal": "an error in a change of 0.22 eV, against a bar of 0.40 and 0.17 for predicting no change", "a barrier's change between two nitrides or other such compounds on Si or Ge": "an error in a change of 0.36 eV, against a bar of 0.40 and 0.26 for predicting no change"}}, "known_limit": "Where our DFT code holds a lanthanide's 4f shell in the core, it uses pslibrary's PAW files with an added f projector. That projector was set by agreement with VASP, so a repeat in VASP isn't wholly independent.", "notes": ["arsenic's chemical potential is against its layers as r²SCAN relaxed them, which lie much further apart than in grey arsenic", "the 4f electrons of Lu are held in the core, as for a trivalent atom", "every interface is clean and at 0 K; the search lets the outer 3 to 4 Å of each crystal mix, which for a reactive metal can take up most or all of the contact, as that may be only 11 Å thick", "the search is short and can miss the lowest arrangement, and the barriers have no image lowering or band bending", "the k-mesh is shifted to leave out the zone's centre, so states at a band's very edge aren't sampled; a negative barrier means that the Fermi level lies in the band, and its size is rough", "VASP supplied the band edges' small steps from the k-mesh to the true extrema, and the spin–orbit shift", "the two mixed elements' chemical potentials differ as the energies of formation of GaAs and GaSb do, or as nearly as the contact allows", "Ga₂AsSb is an ordered crystal, which stands for the alloy with equal parts", "a parent compound's calculated gap is 0.2 to 0.4 eV too narrow, so this crystal's is probably narrower than the real alloy's"], "caution": "Some of these results are doubtful; see the notes after them.", "electron_barrier_eV": 0.04, "hole_barrier_eV": 0.37, "hse06_band_gap_eV": 0.41, "interface_energy_J_per_m2": -2.63, "interface_energy_with_no_reservoir_J_per_m2": -2.59, "values_are": "means over the cells", "cells_without_a_result": 0, "barrier_standard_error_eV": 0.13, "barrier_standard_error_is": "from the difference between a cell's two interfaces", "chemical_potentials_against_the_elements_eV": {"Ga": -0.2, "As": -0.63, "Sb": -0.2, "Lu": 0.0}, "cells": [{"contact_face": "(10-10)", "contact_strains_percent": [2.8, -6.5], "area_angstrom2": 74.0, "formula": "As23Ga38Lu41Sb18", "electron_barrier_eV": 0.15, "hole_barrier_eV": 0.27, "interface_energy_J_per_m2": -2.92, "rough_electron_barriers_at_the_semiconductors_upper_and_lower_faces_from_the_field_in_its_middle_eV": [0.02, 0.27], "depth_of_the_deepest_atom_whose_bonding_differs_from_the_bulks_angstrom": 6.3, "k_mesh": [4, 4, 1], "largest_force_eV_per_angstrom": 0.095, "relaxation_settled": true, "thickest_mixed_layer_angstrom": 7.4, "contact_atoms": 41, "contact_atoms_over_3.6_angstrom_from_the_semiconductors": 8, "structure_from_the_learned_potential": {"lattice_angstrom": [[4.176, 5.905, 0.0], [-8.351, 5.905, 0.0], [-2.815, -1.736, 40.945]], "species": ["As", "Lu", "As", "Lu", "Lu", "Lu", "Ga", "Lu", "As", "Ga", "Sb", "Lu", "As", "Lu", "Lu", "Lu", "As", "Ga", "Lu", "Lu", "Ga", "Lu", "Ga", "Ga", "Sb", "Sb", "As", "As", "Ga", "As", "Ga", "Ga", "Ga", "Ga", "Ga", "Sb", "Sb", "Sb", "As", "Ga", "As", "Ga", "As", "Ga", "Ga", "Sb", "Ga", "Sb", "Ga", "Sb", "As", "Ga", "As", "Ga", "As", "Ga", "Ga", "Sb", "Ga", "Sb", "Ga", "Sb", "As", "Ga", "As", "Ga", "As", "Ga", "Ga", "Sb", "Ga", "Sb", "Ga", "Sb", "As", "As", "Ga", "As", "Lu", "Ga", "Ga", "Lu", "Ga", "Ga", "Lu", "Sb", "Sb", "Sb", "Lu", "Lu", "Ga", "Lu", "Lu", "Ga", "As", "Ga", "As", "Lu", "Lu", "As", "Lu", "Lu", "Lu", "Lu", "Lu", "Lu", "Lu", "Lu", "Lu", "Lu", "Lu", "Lu", "Lu", "Lu", "Lu", "Lu", "Lu", "Lu", "Lu", "Lu"], "cartesian_positions_angstrom": [[-8.401, 6.02, -18.668], [1.89, 4.403, -17.909], [-1.026, 3.829, -17.938], [-3.44, 5.557, -17.786], [-0.529, 7.789, -17.675], [-2.916, 10.209, -16.803], [-5.239, 7.963, -16.749], [-0.176, 1.621, -16.301], [1.327, 6.237, -16.006], [-2.697, 7.545, -15.727], [-4.32, 3.95, -15.432], [-1.157, 4.966, -15.383], [-3.651, 11.516, -14.448], [2.347, 3.968, -14.492], [-4.933, 6.51, -14.145], [1.158, 7.789, -13.866], [-0.34, 3.015, -13.705], [-1.652, 6.732, -13.41], [-2.573, 9.389, -13.293], [-7.971, 6.774, -11.923], [-5.472, 8.336, -11.993], [-1.832, 4.386, -11.672], [-0.522, 8.439, -11.632], [-5.146, 5.15, -11.458], [-3.122, 7.087, -11.214], [1.638, 7.015, -11.033], [-4.123, 10.614, -9.575], [-0.046, 4.432, -9.503], [-6.183, 9.054, -9.682], [-4.199, 4.392, -9.227], [-2.188, 9.043, -9.361], [-2.04, 2.938, -9.126], [-0.063, 5.727, -7.352], [-4.079, 11.708, -7.335], [-4.219, 5.887, -7.232], [-6.254, 7.518, -7.442], [-2.099, 7.38, -7.317], [2.077, 7.233, -7.151], [-4.176, 4.429, -5.22], [-2.088, 8.96, -5.22], [-4.176, 10.334, -5.22], [2.088, 3.055, -5.22], [0.0, 4.429, -5.22], [-2.088, 3.055, -5.22], [-4.176, 5.803, -3.132], [-2.088, 7.381, -3.132], [-4.176, 11.708, -3.132], [-6.264, 7.381, -3.132], [0.0, 5.803, -3.132], [2.088, 7.381, -3.132], [-4.176, 4.429, -1.044], [-2.088, 8.96, -1.044], [-4.176, 10.334, -1.044], [2.088, 3.055, -1.044], [0.0, 4.429, -1.044], [-2.088, 3.055, -1.044], [-4.176, 5.803, 1.044], [-2.088, 7.381, 1.044], [-4.176, 11.708, 1.044], [-6.264, 7.381, 1.044], [0.0, 5.803, 1.044], [2.088, 7.381, 1.044], [-4.176, 4.429, 3.132], [-2.088, 8.96, 3.132], [-4.176, 10.334, 3.132], [2.088, 3.055, 3.132], [0.0, 4.429, 3.132], [-2.088, 3.055, 3.132], [-4.176, 5.803, 5.22], [-2.088, 7.381, 5.22], [-4.176, 11.708, 5.22], [-6.264, 7.381, 5.22], [0.0, 5.803, 5.22], [2.088, 7.381, 5.22], [-0.075, 4.542, 7.249], [-3.858, 10.638, 7.353], [2.173, 3.474, 7.419], [-4.083, 4.492, 7.472], [0.03, 7.529, 7.613], [-0.577, 1.816, 7.718], [-3.155, 7.861, 7.879], [-5.98, 6.597, 8.349], [-2.013, 5.395, 8.654], [-1.559, 9.453, 9.223], [-4.441, 9.996, 9.927], [1.844, 7.089, 9.906], [1.149, 2.938, 10.291], [-4.18, 7.029, 10.787], [-3.354, 4.007, 10.924], [-1.228, 7.073, 10.937], [-6.115, 4.916, 11.359], [1.354, 5.081, 12.32], [-0.695, 2.058, 12.39], [-5.698, 8.333, 12.636], [-1.484, 4.892, 12.733], [-4.108, 10.964, 12.726], [0.612, 7.824, 12.976], [-3.803, 6.406, 13.83], [-1.728, 9.364, 13.885], [0.428, 3.436, 15.081], [-7.018, 6.561, 14.915], [-0.495, 6.326, 15.0], [-2.601, 3.471, 14.979], [-4.993, 9.654, 15.085], [-0.835, 1.843, 17.174], [-4.902, 4.917, 16.887], [1.374, 4.924, 17.378], [-2.844, 7.889, 16.861], [0.272, 7.838, 18.022], [-3.816, 10.902, 18.089], [-1.787, 4.979, 17.978], [-5.934, 7.858, 18.008], [2.401, 6.392, 20.336], [-1.801, 9.318, 19.827], [0.191, 3.259, 19.936], [-3.867, 6.431, 19.906], [-0.758, 6.206, 21.11], [-4.749, 9.31, 20.958], [-3.022, 3.551, 20.752], [-6.861, 6.44, 21.262]]}, "structure_relaxed_in_r2scan": {"lattice_angstrom": [[4.176, 5.905, 0.0], [-8.351, 5.905, 0.0], [-2.76, -1.85, 41.113]], "species": ["As", "Lu", "As", "Lu", "Lu", "Lu", "Ga", "Lu", "As", "Ga", "Sb", "Lu", "As", "Lu", "Lu", "Lu", "As", "Ga", "Lu", "Lu", "Ga", "Lu", "Ga", "Ga", "Sb", "Sb", "As", "As", "Ga", "As", "Ga", "Ga", "Ga", "Ga", "Ga", "Sb", "Sb", "Sb", "As", "Ga", "As", "Ga", "As", "Ga", "Ga", "Sb", "Ga", "Sb", "Ga", "Sb", "As", "Ga", "As", "Ga", "As", "Ga", "Ga", "Sb", "Ga", "Sb", "Ga", "Sb", "As", "Ga", "As", "Ga", "As", "Ga", "Ga", "Sb", "Ga", "Sb", "Ga", "Sb", "As", "As", "Ga", "As", "Lu", "Ga", "Ga", "Lu", "Ga", "Ga", "Lu", "Sb", "Sb", "Sb", "Lu", "Lu", "Ga", "Lu", "Lu", "Ga", "As", "Ga", "As", "Lu", "Lu", "As", "Lu", "Lu", "Lu", "Lu", "Lu", "Lu", "Lu", "Lu", "Lu", "Lu", "Lu", "Lu", "Lu", "Lu", "Lu", "Lu", "Lu", "Lu", "Lu", "Lu"], "cartesian_positions_angstrom": [[-8.508, 6.078, -18.658], [1.868, 4.408, -17.873], [-0.978, 3.815, -17.915], [-3.425, 5.51, -17.892], [-0.617, 7.756, -17.582], [-2.94, 10.217, -16.78], [-5.246, 7.947, -16.772], [-0.208, 1.603, -16.244], [1.29, 6.235, -15.932], [-2.821, 7.543, -15.746], [-4.308, 3.965, -15.495], [-1.204, 4.953, -15.377], [-3.618, 11.502, -14.452], [2.364, 3.933, -14.524], [-4.896, 6.422, -14.032], [1.118, 7.841, -13.821], [-0.363, 3.015, -13.697], [-1.705, 6.701, -13.365], [-2.59, 9.354, -13.25], [-7.877, 6.775, -11.928], [-5.438, 8.48, -12.044], [-1.857, 4.356, -11.608], [-0.584, 8.324, -11.554], [-5.116, 4.99, -11.481], [-3.267, 7.007, -11.198], [1.692, 7.022, -11.017], [-4.105, 10.611, -9.565], [-0.059, 4.44, -9.466], [-6.19, 9.108, -9.708], [-4.162, 4.376, -9.199], [-2.162, 9.014, -9.45], [-2.037, 2.934, -9.068], [-0.064, 5.73, -7.338], [-4.052, 11.7, -7.33], [-4.191, 5.899, -7.232], [-6.24, 7.526, -7.46], [-2.08, 7.405, -7.337], [2.092, 7.21, -7.131], [-4.176, 4.429, -5.22], [-2.088, 8.96, -5.22], [-4.176, 10.334, -5.22], [2.088, 3.055, -5.22], [0.0, 4.429, -5.22], [-2.088, 3.055, -5.22], [-4.176, 5.803, -3.132], [-2.088, 7.381, -3.132], [-4.176, 11.708, -3.132], [-6.264, 7.381, -3.132], [0.0, 5.803, -3.132], [2.088, 7.381, -3.132], [-4.176, 4.429, -1.044], [-2.088, 8.96, -1.044], [-4.176, 10.334, -1.044], [2.088, 3.055, -1.044], [0.0, 4.429, -1.044], [-2.088, 3.055, -1.044], [-4.176, 5.803, 1.044], [-2.088, 7.381, 1.044], [-4.176, 11.708, 1.044], [-6.264, 7.381, 1.044], [0.0, 5.803, 1.044], [2.088, 7.381, 1.044], [-4.176, 4.429, 3.132], [-2.088, 8.96, 3.132], [-4.176, 10.334, 3.132], [2.088, 3.055, 3.132], [0.0, 4.429, 3.132], [-2.088, 3.055, 3.132], [-4.176, 5.803, 5.22], [-2.088, 7.381, 5.22], [-4.176, 11.708, 5.22], [-6.264, 7.381, 5.22], [0.0, 5.803, 5.22], [2.088, 7.381, 5.22], [-0.044, 4.464, 7.238], [-4.064, 11.13, 7.542], [2.242, 3.46, 7.462], [-4.033, 4.448, 7.449], [0.028, 7.524, 7.605], [-0.762, 1.822, 7.746], [-3.023, 7.742, 7.959], [-5.86, 6.551, 8.335], [-1.97, 5.356, 8.685], [-1.546, 9.474, 9.151], [-4.412, 9.754, 9.874], [1.806, 7.07, 9.93], [1.086, 2.813, 10.197], [-4.186, 6.886, 10.844], [-3.327, 3.97, 10.935], [-1.246, 7.068, 10.908], [-6.098, 4.766, 11.35], [1.317, 4.979, 12.206], [-0.735, 1.978, 12.364], [-5.697, 8.312, 12.617], [-1.475, 4.877, 12.738], [-4.077, 10.874, 12.704], [0.617, 7.78, 12.974], [-3.769, 6.387, 13.828], [-1.699, 9.355, 13.957], [0.461, 3.43, 15.02], [-6.967, 6.547, 14.933], [-0.498, 6.315, 15.024], [-2.592, 3.475, 14.981], [-4.992, 9.651, 15.113], [-0.769, 1.878, 17.232], [-4.901, 4.862, 16.931], [1.338, 4.816, 17.454], [-2.806, 7.908, 16.921], [0.338, 7.774, 18.12], [-3.857, 10.902, 18.175], [-1.827, 4.964, 18.101], [-5.862, 7.787, 18.175], [2.424, 6.366, 20.379], [-1.776, 9.345, 19.863], [0.212, 3.224, 20.046], [-3.836, 6.416, 20.137], [-0.722, 6.214, 21.236], [-4.771, 9.335, 21.133], [-2.976, 3.461, 20.923], [-6.864, 6.412, 21.414]]}}, {"contact_face": "(10-11)", "contact_strains_percent": [-5.0, -5.7], "area_angstrom2": 98.6, "formula": "As29Ga53Lu51Sb25", "electron_barrier_eV": -0.13, "hole_barrier_eV": 0.54, "interface_energy_J_per_m2": -2.67, "rough_electron_barriers_at_the_semiconductors_upper_and_lower_faces_from_the_field_in_its_middle_eV": [0.02, -0.28], "depth_of_the_deepest_atom_whose_bonding_differs_from_the_bulks_angstrom": 4.2, "k_mesh": [4, 4, 1], "largest_force_eV_per_angstrom": 0.043, "relaxation_settled": true, "thickest_mixed_layer_angstrom": 7.6, "contact_atoms": 51, "contact_atoms_over_3.6_angstrom_from_the_semiconductors": 3, "structure_from_the_learned_potential": {"lattice_angstrom": [[8.351, 5.905, 0.0], [-8.351, 5.905, 0.0], [2.976, -0.76, 40.238]], "species": ["Ga", "Ga", "Lu", "Lu", "Lu", "Lu", "Lu", "Lu", "Lu", "Lu", "Ga", "Ga", "As", "As", "As", "As", "Ga", "Lu", "Lu", "Lu", "Lu", "Lu", "As", "Lu", "Ga", "Lu", "Sb", "Ga", "Sb", "Ga", "Sb", "Sb", "Lu", "As", "Ga", "As", "As", "As", "Ga", "Ga", "Ga", "Ga", "Ga", "Ga", "Ga", "Sb", "Sb", "Sb", "Sb", "As", "Ga", "As", "Ga", "As", "Ga", "As", "Ga", "Ga", "Sb", "Ga", "Sb", "Ga", "Sb", "Ga", "Sb", "As", "Ga", "As", "Ga", "As", "Ga", "As", "Ga", "Ga", "Sb", "Ga", "Sb", "Ga", "Sb", "Ga", "Sb", "As", "Ga", "As", "Ga", "As", "Ga", "As", "Ga", "Ga", "Sb", "Ga", "Sb", "Ga", "Sb", "Ga", "Sb", "As", "As", "As", "Ga", "Ga", "Ga", "As", "Ga", "Ga", "Ga", "Ga", "Sb", "Sb", "Sb", "Lu", "Lu", "Lu", "Lu", "Sb", "Lu", "As", "Lu", "Ga", "Sb", "Lu", "As", "Ga", "Lu", "Lu", "Lu", "Lu", "Lu", "Lu", "Lu", "Ga", "Lu", "As", "Ga", "Ga", "Ga", "As", "Lu", "Lu", "Lu", "Lu", "Lu", "Lu", "Lu", "Lu", "Lu", "Lu", "Lu", "Lu", "Lu", "Lu", "Lu", "Lu", "Lu", "Lu", "Lu", "Lu"], "cartesian_positions_angstrom": [[0.21, 2.417, -17.516], [1.043, 8.459, -17.814], [-5.244, 4.769, -17.47], [-1.928, 4.349, -17.454], [4.913, 4.69, -16.924], [4.156, 7.778, -17.065], [-1.631, 7.703, -16.811], [-5.412, 7.956, -16.959], [1.302, 5.424, -16.924], [0.009, 11.257, -16.604], [-1.659, 1.697, -15.955], [2.012, 8.679, -15.494], [-6.039, 5.998, -14.995], [-1.241, 5.498, -15.055], [2.948, 3.956, -14.962], [-1.512, 9.642, -14.779], [2.921, 6.513, -14.568], [-3.69, 3.895, -14.322], [-3.845, 7.677, -13.903], [5.573, 6.111, -13.875], [0.317, 3.157, -14.254], [0.089, 7.439, -13.613], [2.17, 9.345, -13.006], [0.355, 11.405, -12.824], [-2.293, 9.747, -12.315], [3.026, 4.609, -12.166], [-1.794, 2.434, -12.18], [-4.166, 5.537, -11.796], [-6.162, 7.624, -11.792], [0.21, 5.368, -11.586], [-1.931, 7.219, -11.38], [2.444, 7.352, -11.312], [6.064, 6.009, -10.315], [0.011, 10.481, -9.505], [-2.096, 3.224, -9.577], [-4.2, 4.56, -9.438], [4.128, 4.326, -9.347], [0.06, 4.434, -9.296], [2.023, 2.9, -9.426], [2.099, 9.061, -9.364], [-1.993, 8.915, -9.332], [0.017, 11.678, -7.316], [4.128, 5.776, -7.298], [-4.155, 5.816, -7.298], [0.032, 5.827, -7.256], [6.25, 7.384, -7.448], [2.089, 7.42, -7.314], [-6.259, 7.346, -7.291], [-2.06, 7.362, -7.262], [-4.176, 4.429, -5.22], [2.088, 8.96, -5.22], [0.0, 10.334, -5.22], [-2.088, 8.96, -5.22], [0.0, 4.429, -5.22], [-2.088, 3.055, -5.22], [4.176, 4.429, -5.22], [2.088, 3.055, -5.22], [-4.176, 5.803, -3.132], [2.088, 7.381, -3.132], [0.0, 11.708, -3.132], [-2.088, 7.381, -3.132], [0.0, 5.803, -3.132], [6.264, 7.381, -3.132], [4.176, 5.803, -3.132], [-6.264, 7.381, -3.132], [-4.176, 4.429, -1.044], [2.088, 8.96, -1.044], [0.0, 10.334, -1.044], [-2.088, 8.96, -1.044], [0.0, 4.429, -1.044], [-2.088, 3.055, -1.044], [4.176, 4.429, -1.044], [2.088, 3.055, -1.044], [-4.176, 5.803, 1.044], [2.088, 7.381, 1.044], [0.0, 11.708, 1.044], [-2.088, 7.381, 1.044], [0.0, 5.803, 1.044], [6.264, 7.381, 1.044], [4.176, 5.803, 1.044], [-6.264, 7.381, 1.044], [-4.176, 4.429, 3.132], [2.088, 8.96, 3.132], [0.0, 10.334, 3.132], [-2.088, 8.96, 3.132], [0.0, 4.429, 3.132], [-2.088, 3.055, 3.132], [4.176, 4.429, 3.132], [2.088, 3.055, 3.132], [-4.176, 5.803, 5.22], [2.088, 7.381, 5.22], [0.0, 11.708, 5.22], [-2.088, 7.381, 5.22], [0.0, 5.803, 5.22], [6.264, 7.381, 5.22], [4.176, 5.803, 5.22], [-6.264, 7.381, 5.22], [0.017, 10.47, 7.289], [4.31, 4.328, 7.249], [-4.195, 4.518, 7.372], [2.203, 3.052, 7.304], [2.025, 9.064, 7.289], [-2.179, 2.934, 7.349], [-0.057, 4.454, 7.36], [-0.861, 6.606, 8.504], [-1.832, 8.804, 7.478], [3.843, 5.648, 9.276], [-4.226, 6.25, 9.323], [1.787, 1.837, 9.6], [1.504, 8.147, 9.722], [6.113, 7.097, 9.56], [1.145, 5.065, 10.038], [0.112, 11.178, 10.018], [-2.288, 4.323, 9.933], [-1.472, 7.537, 10.917], [4.053, 3.368, 11.22], [-4.374, 6.256, 12.169], [0.802, 6.302, 12.575], [4.036, 6.504, 12.115], [-3.981, 3.474, 12.085], [-1.538, 10.047, 12.35], [1.278, 2.853, 12.858], [-7.138, 6.037, 12.599], [-1.675, 2.164, 12.106], [1.614, 9.186, 12.652], [-1.417, 4.725, 13.245], [-0.853, 7.866, 14.475], [4.503, 3.467, 14.242], [7.253, 6.135, 14.449], [1.744, 5.79, 15.091], [-6.071, 6.06, 15.105], [-3.196, 6.202, 14.898], [4.332, 9.104, 14.889], [4.475, 6.314, 15.059], [2.272, 3.069, 15.705], [1.439, 9.193, 15.687], [-0.289, 3.118, 15.522], [-2.023, 9.482, 16.295], [-3.903, 7.583, 17.354], [1.126, 1.553, 17.79], [-0.375, 7.545, 17.734], [2.782, 7.571, 17.629], [6.214, 7.504, 17.323], [4.304, 4.808, 17.668], [1.063, 4.663, 18.038], [-0.311, 10.665, 18.017], [2.882, 10.626, 17.946], [-2.099, 4.791, 17.32], [-2.137, 8.937, 20.397], [2.945, 2.965, 20.207], [1.339, 8.887, 20.536], [4.61, 8.899, 19.921], [-0.611, 2.908, 20.076], [6.028, 6.105, 20.394], [2.752, 6.021, 20.547], [-7.193, 6.148, 20.986], [-3.81, 6.072, 20.441], [-0.544, 6.057, 20.678]]}, "structure_relaxed_in_r2scan": {"lattice_angstrom": [[8.351, 5.905, 0.0], [-8.351, 5.905, 0.0], [2.899, -0.725, 40.338]], "species": ["Ga", "Ga", "Lu", "Lu", "Lu", "Lu", "Lu", "Lu", "Lu", "Lu", "Ga", "Ga", "As", "As", "As", "As", "Ga", "Lu", "Lu", "Lu", "Lu", "Lu", "As", "Lu", "Ga", "Lu", "Sb", "Ga", "Sb", "Ga", "Sb", "Sb", "Lu", "As", "Ga", "As", "As", "As", "Ga", "Ga", "Ga", "Ga", "Ga", "Ga", "Ga", "Sb", "Sb", "Sb", "Sb", "As", "Ga", "As", "Ga", "As", "Ga", "As", "Ga", "Ga", "Sb", "Ga", "Sb", "Ga", "Sb", "Ga", "Sb", "As", "Ga", "As", "Ga", "As", "Ga", "As", "Ga", "Ga", "Sb", "Ga", "Sb", "Ga", "Sb", "Ga", "Sb", "As", "Ga", "As", "Ga", "As", "Ga", "As", "Ga", "Ga", "Sb", "Ga", "Sb", "Ga", "Sb", "Ga", "Sb", "As", "As", "As", "Ga", "Ga", "Ga", "As", "Ga", "Ga", "Ga", "Ga", "Sb", "Sb", "Sb", "Lu", "Lu", "Lu", "Lu", "Sb", "Lu", "As", "Lu", "Ga", "Sb", "Lu", "As", "Ga", "Lu", "Lu", "Lu", "Lu", "Lu", "Lu", "Lu", "Ga", "Lu", "As", "Ga", "Ga", "Ga", "As", "Lu", "Lu", "Lu", "Lu", "Lu", "Lu", "Lu", "Lu", "Lu", "Lu", "Lu", "Lu", "Lu", "Lu", "Lu", "Lu", "Lu", "Lu", "Lu", "Lu"], "cartesian_positions_angstrom": [[0.105, 2.415, -17.568], [1.089, 8.457, -17.883], [-5.222, 4.738, -17.474], [-1.879, 4.44, -17.39], [4.874, 4.609, -16.914], [4.288, 7.764, -17.049], [-1.569, 7.727, -16.86], [-5.513, 7.926, -17.013], [1.382, 5.394, -17.033], [-0.012, 11.225, -16.623], [-1.566, 1.723, -15.81], [2.038, 8.663, -15.548], [-6.03, 5.93, -15.015], [-1.33, 5.593, -14.949], [2.899, 3.869, -14.965], [-1.526, 9.622, -14.803], [2.957, 6.425, -14.684], [-3.689, 3.874, -14.32], [-3.754, 7.635, -13.981], [5.563, 6.099, -13.869], [0.251, 3.292, -14.135], [0.144, 7.485, -13.612], [2.164, 9.372, -13.027], [0.33, 11.46, -12.891], [-2.28, 9.76, -12.342], [3.041, 4.596, -12.21], [-1.831, 2.436, -12.154], [-4.166, 5.535, -11.821], [-6.156, 7.624, -11.838], [0.18, 5.308, -11.607], [-1.923, 7.239, -11.4], [2.479, 7.342, -11.355], [6.014, 6.026, -10.328], [-0.031, 10.503, -9.503], [-2.128, 3.207, -9.558], [-4.228, 4.562, -9.448], [4.127, 4.299, -9.34], [0.035, 4.421, -9.288], [2.003, 2.879, -9.459], [2.059, 9.048, -9.422], [-1.995, 8.907, -9.327], [0.003, 11.671, -7.32], [4.136, 5.772, -7.311], [-4.173, 5.803, -7.309], [0.043, 5.823, -7.26], [6.249, 7.39, -7.424], [2.092, 7.43, -7.328], [-6.27, 7.35, -7.294], [-2.068, 7.353, -7.26], [-4.176, 4.429, -5.22], [2.088, 8.96, -5.22], [0.0, 10.334, -5.22], [-2.088, 8.96, -5.22], [0.0, 4.429, -5.22], [-2.088, 3.055, -5.22], [4.176, 4.429, -5.22], [2.088, 3.055, -5.22], [-4.176, 5.803, -3.132], [2.088, 7.381, -3.132], [0.0, 11.708, -3.132], [-2.088, 7.381, -3.132], [0.0, 5.803, -3.132], [6.264, 7.381, -3.132], [4.176, 5.803, -3.132], [-6.264, 7.381, -3.132], [-4.176, 4.429, -1.044], [2.088, 8.96, -1.044], [0.0, 10.334, -1.044], [-2.088, 8.96, -1.044], [0.0, 4.429, -1.044], [-2.088, 3.055, -1.044], [4.176, 4.429, -1.044], [2.088, 3.055, -1.044], [-4.176, 5.803, 1.044], [2.088, 7.381, 1.044], [0.0, 11.708, 1.044], [-2.088, 7.381, 1.044], [0.0, 5.803, 1.044], [6.264, 7.381, 1.044], [4.176, 5.803, 1.044], [-6.264, 7.381, 1.044], [-4.176, 4.429, 3.132], [2.088, 8.96, 3.132], [0.0, 10.334, 3.132], [-2.088, 8.96, 3.132], [0.0, 4.429, 3.132], [-2.088, 3.055, 3.132], [4.176, 4.429, 3.132], [2.088, 3.055, 3.132], [-4.176, 5.803, 5.22], [2.088, 7.381, 5.22], [0.0, 11.708, 5.22], [-2.088, 7.381, 5.22], [0.0, 5.803, 5.22], [6.264, 7.381, 5.22], [4.176, 5.803, 5.22], [-6.264, 7.381, 5.22], [0.031, 10.5, 7.301], [4.264, 4.352, 7.208], [-4.237, 4.46, 7.303], [2.135, 3.09, 7.256], [1.999, 9.036, 7.309], [-2.144, 2.935, 7.341], [-0.048, 4.42, 7.291], [-1.708, 6.63, 8.34], [-1.915, 8.967, 7.531], [3.833, 5.594, 9.283], [-4.379, 6.136, 9.212], [1.842, 2.012, 9.631], [1.586, 8.329, 9.815], [6.089, 7.082, 9.586], [0.977, 5.384, 9.759], [0.219, 11.318, 10.04], [-2.344, 4.348, 9.886], [-1.35, 7.578, 10.88], [4.242, 3.356, 11.14], [-4.279, 6.261, 12.064], [0.958, 6.217, 12.502], [3.945, 6.489, 12.082], [-3.943, 3.471, 12.153], [-1.442, 10.069, 12.366], [1.315, 2.906, 12.715], [-7.047, 6.069, 12.598], [-1.645, 2.11, 12.113], [1.631, 9.216, 12.674], [-1.374, 4.754, 13.09], [-0.826, 7.839, 14.473], [4.532, 3.392, 14.168], [7.285, 6.1, 14.522], [1.741, 5.738, 15.066], [-6.005, 6.024, 15.091], [-3.141, 6.132, 14.844], [4.438, 9.047, 14.931], [4.489, 6.259, 15.073], [2.22, 3.007, 15.62], [1.449, 9.155, 15.638], [-0.344, 3.108, 15.452], [-2.035, 9.448, 16.252], [-3.934, 7.525, 17.26], [1.157, 1.524, 17.807], [-0.4, 7.501, 17.781], [2.785, 7.528, 17.596], [6.262, 7.451, 17.417], [4.323, 4.774, 17.705], [1.091, 4.612, 18.033], [-0.33, 10.612, 18.042], [2.85, 10.584, 17.978], [-2.106, 4.761, 17.359], [-2.108, 8.993, 20.438], [2.961, 2.978, 20.251], [1.345, 8.874, 20.59], [4.62, 8.934, 19.922], [-0.552, 2.955, 20.18], [6.059, 6.155, 20.446], [2.715, 6.026, 20.536], [-7.198, 6.109, 20.998], [-3.789, 6.132, 20.399], [-0.583, 6.084, 20.78]]}}, {"contact_face": "(0001)", "contact_strains_percent": [-3.1, -5.0], "area_angstrom2": 98.6, "formula": "As25Ga46Lu62Sb24", "electron_barrier_eV": 0.11, "hole_barrier_eV": 0.3, "interface_energy_J_per_m2": -2.32, "rough_electron_barriers_at_the_semiconductors_upper_and_lower_faces_from_the_field_in_its_middle_eV": [-0.23, 0.45], "depth_of_the_deepest_atom_whose_bonding_differs_from_the_bulks_angstrom": 4.4, "k_mesh": [4, 2, 1], "largest_force_eV_per_angstrom": 0.08, "relaxation_settled": true, "thickest_mixed_layer_angstrom": 6.8, "contact_atoms": 62, "contact_atoms_over_3.6_angstrom_from_the_semiconductors": 20, "structure_from_the_learned_potential": {"lattice_angstrom": [[0.0, 5.905, 0.0], [-16.703, 0.0, 0.0], [4.226, -3.171, 40.476]], "species": ["Lu", "Lu", "Lu", "Lu", "Lu", "Lu", "Lu", "Lu", "Lu", "Lu", "Ga", "Ga", "Ga", "Sb", "Sb", "Lu", "Sb", "Lu", "Lu", "Lu", "Lu", "Lu", "Ga", "As", "Lu", "Lu", "Lu", "Lu", "As", "As", "Sb", "Lu", "Ga", "As", "Ga", "Ga", "Ga", "Ga", "Lu", "Ga", "Ga", "Ga", "Sb", "Sb", "Sb", "Sb", "As", "Ga", "As", "Ga", "As", "Ga", "As", "Ga", "Ga", "Sb", "Ga", "Sb", "Ga", "Sb", "Ga", "Sb", "As", "Ga", "As", "Ga", "As", "Ga", "As", "Ga", "Ga", "Sb", "Ga", "Sb", "Ga", "Sb", "Ga", "Sb", "As", "Ga", "As", "Ga", "As", "Ga", "As", "Ga", "Ga", "Sb", "Ga", "Sb", "Ga", "Sb", "Ga", "Sb", "As", "Ga", "As", "Ga", "Ga", "As", "Ga", "As", "Ga", "Ga", "Lu", "Ga", "Sb", "Ga", "Sb", "Lu", "Lu", "Lu", "As", "Lu", "As", "Sb", "Lu", "Lu", "Lu", "Lu", "As", "Lu", "Ga", "Sb", "As", "Ga", "As", "Lu", "Lu", "Lu", "Lu", "Lu", "Lu", "Lu", "Lu", "Lu", "Lu", "Lu", "Lu", "Lu", "Lu", "Lu", "Lu", "Lu", "Lu", "Lu", "Lu", "Lu", "Lu", "Lu", "Lu", "Lu", "Lu", "Lu", "Lu", "Lu", "Lu"], "cartesian_positions_angstrom": [[-5.608, 6.438, -16.877], [-13.92, 3.41, -16.722], [-0.743, 3.316, -16.591], [-10.676, 3.492, -16.835], [-4.056, 3.373, -16.644], [-15.612, 6.327, -16.562], [-12.321, 6.343, -16.617], [-2.287, 6.282, -16.44], [-7.454, 3.383, -16.364], [-8.956, 6.342, -16.186], [-5.66, 4.776, -14.767], [-2.81, 2.13, -14.334], [-11.002, 4.991, -14.34], [-16.896, 4.884, -14.052], [-14.076, 1.829, -14.11], [-5.423, 1.918, -13.645], [-8.282, 2.025, -13.441], [-13.855, 4.82, -13.609], [-11.16, 2.064, -13.846], [-16.943, 1.884, -13.502], [-3.211, 4.905, -13.395], [-7.454, 4.992, -12.673], [-5.27, 3.663, -11.233], [-5.085, 6.244, -11.336], [-11.17, 5.063, -11.339], [-2.876, 2.051, -10.967], [-16.753, 4.788, -10.967], [-14.112, 1.854, -10.902], [-13.972, 4.811, -10.833], [-16.841, 1.891, -10.775], [-11.142, 2.116, -10.895], [-8.011, 2.168, -10.204], [-2.932, 4.982, -10.582], [-8.591, 5.086, -10.196], [-4.475, 3.709, -8.822], [-1.319, 6.19, -8.876], [-10.342, 5.018, -8.41], [-12.131, 1.026, -8.547], [-13.244, 4.304, -8.06], [-16.05, 5.052, -7.68], [-4.481, 5.685, -7.324], [-8.531, 5.97, -7.088], [-2.796, 1.9, -7.558], [-14.616, 1.594, -7.672], [-6.442, 1.576, -7.51], [-10.128, 2.412, -7.685], [-12.527, 4.429, -5.22], [-14.615, 3.055, -5.22], [-8.351, 4.429, -5.22], [-10.439, 3.055, -5.22], [-4.176, 4.429, -5.22], [-6.264, 3.055, -5.22], [-16.703, 4.429, -5.22], [-2.088, 3.055, -5.22], [-12.527, 5.803, -3.132], [-14.615, 1.476, -3.132], [-8.351, 5.803, -3.132], [-10.439, 1.476, -3.132], [-4.176, 5.803, -3.132], [-6.264, 1.476, -3.132], [-16.703, 5.803, -3.132], [-2.088, 1.476, -3.132], [-12.527, 4.429, -1.044], [-14.615, 3.055, -1.044], [-8.351, 4.429, -1.044], [-10.439, 3.055, -1.044], [-4.176, 4.429, -1.044], [-6.264, 3.055, -1.044], [-16.703, 4.429, -1.044], [-2.088, 3.055, -1.044], [-12.527, 5.803, 1.044], [-14.615, 1.476, 1.044], [-8.351, 5.803, 1.044], [-10.439, 1.476, 1.044], [-4.176, 5.803, 1.044], [-6.264, 1.476, 1.044], [-16.703, 5.803, 1.044], [-2.088, 1.476, 1.044], [-12.527, 4.429, 3.132], [-14.615, 3.055, 3.132], [-8.351, 4.429, 3.132], [-10.439, 3.055, 3.132], [-4.176, 4.429, 3.132], [-6.264, 3.055, 3.132], [-16.703, 4.429, 3.132], [-2.088, 3.055, 3.132], [-12.527, 5.803, 5.22], [-14.615, 1.476, 5.22], [-8.351, 5.803, 5.22], [-10.439, 1.476, 5.22], [-4.176, 5.803, 5.22], [-6.264, 1.476, 5.22], [-16.703, 5.803, 5.22], [-2.088, 1.476, 5.22], [-12.516, 4.216, 7.088], [-10.25, 3.222, 7.196], [-8.226, 4.619, 7.308], [-6.468, 2.796, 7.462], [-13.439, 1.88, 7.65], [-4.33, 4.555, 7.423], [-2.757, 0.489, 8.316], [-0.523, 4.833, 7.696], [-11.42, 0.342, 8.25], [-2.201, 2.942, 7.522], [-14.547, 4.775, 8.915], [-6.31, 5.041, 9.19], [-9.511, 2.459, 9.647], [-6.892, 1.644, 9.671], [-15.09, 1.821, 9.876], [-9.244, 5.46, 9.995], [-4.361, 2.953, 9.958], [-0.728, -0.04, 10.603], [-12.122, 5.269, 10.604], [-12.26, 2.42, 10.888], [-3.544, -0.062, 10.767], [-1.6, 2.926, 10.922], [-14.306, 5.661, 12.264], [-5.933, 5.932, 11.99], [-8.435, 2.839, 12.353], [-16.093, 2.832, 12.76], [-8.479, 5.69, 12.854], [-11.142, 5.773, 13.104], [-2.956, 1.446, 12.859], [-5.482, 2.974, 12.886], [-0.128, 5.747, 13.413], [-13.407, 2.17, 13.475], [-10.952, 2.811, 13.586], [-2.821, 4.434, 13.543], [-8.185, 1.286, 15.355], [-13.178, 4.215, 15.525], [-1.487, 1.378, 15.465], [-4.671, 1.294, 15.351], [-14.99, 1.183, 15.587], [-6.406, 4.333, 15.377], [-9.77, 4.269, 15.678], [-16.684, 4.238, 15.8], [-11.674, 1.303, 15.934], [-1.492, 3.1, 18.47], [-16.518, 0.266, 18.39], [-4.752, 3.163, 18.206], [-3.099, 0.125, 18.168], [-8.052, 3.229, 18.23], [-6.427, 0.282, 18.172], [-11.451, 3.274, 18.432], [-9.756, 0.31, 18.349], [-14.78, 3.152, 18.344], [-13.218, 0.196, 18.477], [-1.506, 1.163, 21.096], [-16.419, 4.174, 21.05], [-4.749, 1.332, 21.074], [-3.186, 4.253, 21.126], [-8.097, 1.284, 20.978], [-6.418, 4.207, 21.056], [-11.48, 1.231, 21.126], [-9.749, 4.211, 21.084], [-14.844, 1.26, 21.156], [-13.132, 4.16, 21.184]]}, "structure_relaxed_in_r2scan": {"lattice_angstrom": [[0.0, 5.905, 0.0], [-16.703, 0.0, 0.0], [4.27, -3.206, 40.539]], "species": ["Lu", "Lu", "Lu", "Lu", "Lu", "Lu", "Lu", "Lu", "Lu", "Lu", "Ga", "Ga", "Ga", "Sb", "Sb", "Lu", "Sb", "Lu", "Lu", "Lu", "Lu", "Lu", "Ga", "As", "Lu", "Lu", "Lu", "Lu", "As", "As", "Sb", "Lu", "Ga", "As", "Ga", "Ga", "Ga", "Ga", "Lu", "Ga", "Ga", "Ga", "Sb", "Sb", "Sb", "Sb", "As", "Ga", "As", "Ga", "As", "Ga", "As", "Ga", "Ga", "Sb", "Ga", "Sb", "Ga", "Sb", "Ga", "Sb", "As", "Ga", "As", "Ga", "As", "Ga", "As", "Ga", "Ga", "Sb", "Ga", "Sb", "Ga", "Sb", "Ga", "Sb", "As", "Ga", "As", "Ga", "As", "Ga", "As", "Ga", "Ga", "Sb", "Ga", "Sb", "Ga", "Sb", "Ga", "Sb", "As", "Ga", "As", "Ga", "Ga", "As", "Ga", "As", "Ga", "Ga", "Lu", "Ga", "Sb", "Ga", "Sb", "Lu", "Lu", "Lu", "As", "Lu", "As", "Sb", "Lu", "Lu", "Lu", "Lu", "As", "Lu", "Ga", "Sb", "As", "Ga", "As", "Lu", "Lu", "Lu", "Lu", "Lu", "Lu", "Lu", "Lu", "Lu", "Lu", "Lu", "Lu", "Lu", "Lu", "Lu", "Lu", "Lu", "Lu", "Lu", "Lu", "Lu", "Lu", "Lu", "Lu", "Lu", "Lu", "Lu", "Lu", "Lu", "Lu"], "cartesian_positions_angstrom": [[-5.658, 6.398, -16.942], [-13.965, 3.403, -16.745], [-0.695, 3.299, -16.639], [-10.689, 3.454, -16.891], [-4.091, 3.359, -16.622], [-15.606, 6.298, -16.566], [-12.321, 6.33, -16.613], [-2.296, 6.278, -16.405], [-7.485, 3.348, -16.334], [-8.98, 6.291, -16.156], [-5.68, 4.754, -14.787], [-2.784, 2.184, -14.325], [-10.931, 5.033, -14.305], [-16.9, 4.856, -14.064], [-14.034, 1.804, -14.128], [-5.415, 1.907, -13.678], [-8.249, 2.097, -13.483], [-13.844, 4.802, -13.63], [-11.112, 2.125, -13.863], [-16.906, 1.857, -13.521], [-3.238, 4.908, -13.347], [-7.47, 5.037, -12.633], [-5.309, 3.604, -11.219], [-5.1, 6.263, -11.327], [-11.167, 5.062, -11.316], [-2.873, 2.056, -10.999], [-16.77, 4.798, -10.978], [-14.1, 1.874, -10.93], [-13.975, 4.832, -10.834], [-16.814, 1.898, -10.811], [-11.122, 2.106, -10.936], [-8.047, 2.21, -10.203], [-2.881, 4.978, -10.555], [-8.581, 5.148, -10.127], [-4.439, 3.717, -8.837], [-1.276, 6.275, -8.892], [-10.379, 5.104, -8.355], [-12.161, 1.073, -8.566], [-13.246, 4.279, -8.007], [-16.035, 5.063, -7.677], [-4.502, 5.693, -7.333], [-8.57, 6.027, -7.024], [-2.829, 1.896, -7.546], [-14.646, 1.586, -7.71], [-6.48, 1.586, -7.496], [-10.151, 2.474, -7.745], [-12.527, 4.429, -5.22], [-14.615, 3.055, -5.22], [-8.351, 4.429, -5.22], [-10.439, 3.055, -5.22], [-4.176, 4.429, -5.22], [-6.264, 3.055, -5.22], [-16.703, 4.429, -5.22], [-2.088, 3.055, -5.22], [-12.527, 5.803, -3.132], [-14.615, 1.476, -3.132], [-8.351, 5.803, -3.132], [-10.439, 1.476, -3.132], [-4.176, 5.803, -3.132], [-6.264, 1.476, -3.132], [-16.703, 5.803, -3.132], [-2.088, 1.476, -3.132], [-12.527, 4.429, -1.044], [-14.615, 3.055, -1.044], [-8.351, 4.429, -1.044], [-10.439, 3.055, -1.044], [-4.176, 4.429, -1.044], [-6.264, 3.055, -1.044], [-16.703, 4.429, -1.044], [-2.088, 3.055, -1.044], [-12.527, 5.803, 1.044], [-14.615, 1.476, 1.044], [-8.351, 5.803, 1.044], [-10.439, 1.476, 1.044], [-4.176, 5.803, 1.044], [-6.264, 1.476, 1.044], [-16.703, 5.803, 1.044], [-2.088, 1.476, 1.044], [-12.527, 4.429, 3.132], [-14.615, 3.055, 3.132], [-8.351, 4.429, 3.132], [-10.439, 3.055, 3.132], [-4.176, 4.429, 3.132], [-6.264, 3.055, 3.132], [-16.703, 4.429, 3.132], [-2.088, 3.055, 3.132], [-12.527, 5.803, 5.22], [-14.615, 1.476, 5.22], [-8.351, 5.803, 5.22], [-10.439, 1.476, 5.22], [-4.176, 5.803, 5.22], [-6.264, 1.476, 5.22], [-16.703, 5.803, 5.22], [-2.088, 1.476, 5.22], [-12.542, 4.213, 7.117], [-10.258, 3.212, 7.192], [-8.246, 4.599, 7.298], [-6.515, 2.766, 7.493], [-13.433, 1.858, 7.648], [-4.337, 4.526, 7.423], [-2.77, 0.447, 8.337], [-0.593, 4.849, 7.745], [-11.459, 0.342, 8.241], [-2.294, 2.936, 7.532], [-14.611, 4.793, 8.932], [-6.403, 4.995, 9.254], [-9.519, 2.461, 9.663], [-6.933, 1.569, 9.651], [-15.073, 1.867, 9.867], [-9.274, 5.464, 9.909], [-4.463, 2.987, 10.028], [-0.671, 0.025, 10.626], [-12.138, 5.313, 10.569], [-12.234, 2.485, 10.93], [-3.476, -0.012, 10.815], [-1.66, 2.997, 10.902], [-14.312, 5.733, 12.244], [-5.893, 5.96, 11.956], [-8.388, 2.855, 12.322], [-16.108, 2.927, 12.711], [-8.446, 5.666, 12.938], [-11.172, 5.798, 13.064], [-2.969, 1.535, 12.895], [-5.464, 2.999, 12.939], [-0.108, 5.847, 13.44], [-13.392, 2.203, 13.452], [-10.914, 2.819, 13.579], [-2.783, 4.529, 13.443], [-8.2, 1.335, 15.374], [-13.153, 4.196, 15.477], [-1.488, 1.458, 15.433], [-4.7, 1.28, 15.324], [-15.002, 1.232, 15.54], [-6.469, 4.375, 15.341], [-9.814, 4.307, 15.672], [-16.729, 4.285, 15.821], [-11.675, 1.288, 15.952], [-1.525, 3.047, 18.531], [-16.527, 0.29, 18.409], [-4.751, 3.111, 18.181], [-3.076, 0.015, 18.076], [-8.061, 3.209, 18.242], [-6.419, 0.238, 18.196], [-11.47, 3.273, 18.467], [-9.771, 0.302, 18.417], [-14.819, 3.134, 18.354], [-13.244, 0.171, 18.528], [-1.492, 1.147, 21.084], [-16.431, 4.186, 21.015], [-4.709, 1.35, 21.061], [-3.167, 4.267, 21.124], [-8.054, 1.304, 21.006], [-6.394, 4.204, 21.016], [-11.462, 1.236, 21.11], [-9.744, 4.215, 21.131], [-14.846, 1.285, 21.22], [-13.129, 4.151, 21.226]]}}], "notes_on_the_results": {"notes": ["in cell 1 the two interfaces together are rich in the semiconductor's anions, as the search could choose among a face's endings and add atoms; a real contact with fewer to draw on could have another barrier", "at electron barriers under 0.19 eV the Fermi level is inside r²SCAN's own conduction band, whose electrons may hold the barrier up", "at hole barriers under −0.03 eV the Fermi level is inside r²SCAN's own valence band, whose holes may hold the barrier up", "in all of its cells the two crystals have mixed, so the interface isn't abrupt: the barrier there is that of the mixed layer found, and not of the contact's own crystal and face, and the interface energy includes the heat of that reaction, as far as this thin cell and short search let it go", "the search could add or remove atoms at the chemical potentials given, as if from a reservoir, and the interface energy includes what that gained; had the two crystals been their only source, with pure elements left over or the alloy's proportions shifted, the same cells would give −2.59 J/m², or less if those elements reacted in turn"]}, "run_times": ["structure search with the learned potential PET-MAD, 3 runs (120 to 158 atoms): 526 to 928 s each on 16 vCPUs (AMD EPYC).", "r²SCAN relaxation in our DFT code, 3 runs (120 to 158 atoms): 1,132 to 4,053 s each on 16 vCPUs (AMD EPYC).", "r²SCAN single point in our DFT code (120 atoms): 1,270 s on 16 vCPUs (AMD EPYC).", "r²SCAN single point in our DFT code, 2 runs (157 to 158 atoms): 550 to 1,493 s each on 60 vCPUs (Intel Xeon)."]}